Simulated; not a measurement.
{"formula": "Sr2Bi2O7", "space_group": "Imma", "property": "point defect", "of": {"defect": "Cl on O's site", "site": ["O", "8h", 0, 0.0949, 0.2747]}, "method": {"name": "r²SCAN supercell at one k-point, searched from several starting structures in PBEsol, relaxed in VASP, given its energies by single points in our DFT code, corrected for its size, and set against HSE06's band edges", "program": "VASP 6.6.1 for the supercells' structures, with our DFT code for their energies, our DFT code for the band edges and the permittivity, and pydefect 0.10.1 for the correction", "known_error": "Twenty donors' levels were 0.15 eV from measured ones on average, but the seven deeper than 0.1 eV were 0.4 off and the worst 1.4; formation energies were 0.5 eV off for Schottky and Frenkel pairs, nearly all in halides, and a like calculation of neutral oxygen vacancies was 0.8 eV off. All those tests but the oxygen vacancies' had VASP's energies for the supercells, and not our DFT code's. The cells weren't relaxed again in our DFT code, which would usually change the energies only slightly."}, "notes": ["Only the nearest neighbours are listed, so longer bonds may be left out."], "caution": "Some of these results are doubtful; see the notes after them.", "structure": {"cell": {"a": 7.814, "b": 10.811, "c": 7.892}, "sites": [["Sr", "4a", 0, 0, 0], ["Sr", "4c", 0.25, 0.25, 0.25], ["Bi", "4b", 0, 0, 0.5], ["Bi", "4d", 0.25, 0.25, 0.75], ["O", "4e", 0, 0.25, 0.8526], ["O", "8h", 0, 0.0949, 0.2747], ["O", "16j", 0.2115, 0.1185, 0.5599]], "relaxed_in": "r²SCAN", "starting_structure": "a guess, made by putting other elements into another crystal's structure, and relaxing or resizing it with learned potentials"}, "values": {"host_band_gap_eV": 1.67, "stable_charges": [1, 0], "further_charges_may_be_stable": true, "transition_levels": [{"charges": "+1/0", "above_valence_band_eV": 1.66, "below_conduction_band_eV": 0.01, "kind": "shallow donor"}], "formation_energy_with_fermi_level_at_valence_band_top_eV": {"+1": 0.19, "0": 1.85}, "formation_energy_with_fermi_level_in_mid_gap_eV": 1.02, "growth_for_these_energies": {"chemical_potentials_from_elements_at_0_K_eV": {"Cl": -1.86, "O": -0.67}, "in_equilibrium_with": ["solid SrBiO₃ from the Materials Project", "solid SrBiO₂Cl from the Materials Project"]}}, "ground_state": {"method": "r²SCAN", "program": "our DFT code", "energy_above_hull_meV_per_atom": 0, "magnetic_order": "none"}, "notes_on_the_results": {"notes": ["Charges from +1 to −1 were calculated, in a supercell of 88 atoms whose images lie 11.1 Å apart. There, at one mean-value k-point, away from Γ, VASP relaxed 13 defect structures with PBEsol, and then, with r²SCAN, the best at each charge that the defect held. A relaxation stops, often at its first step in the second functional, once it is predicted to gain under 4 meV more in the first or 8 meV in the second, and that gain is counted. One that runs out of steps may have up to 50 meV left. The size correction (after Kumagai and Oba) uses a static permittivity of 15 to 24 by axis. Of three sites it is on the one that is lowest at a charge of +1, by 0.44 and 0.64 eV in PBEsol. Its other charges were started only there, and on another site its levels may differ.", "Aligned by the mean electrostatic potential, HSE06's valence-band top lies 0.79 eV below r²SCAN's, and its conduction-band bottom 0.14 eV above r²SCAN's, whose gap is 0.74 eV with the supercell's settings. These values leave out spin–orbit coupling, which widens the ground state's gap by 0.04 eV. Unless it is said below, a deep level stays put while those edges move, so its depth changes by that edge's shift.", "The formation energies and levels are from single points in our DFT code with r²SCAN, at the same k-point, on the structures that VASP relaxed: the perfect cell's and the defect's at a charge of +1. The elements' energies are our DFT code's too, as the chemical potentials are. The structures, the spins, the orbitals that decide which states count and the band masses are VASP's. So are r²SCAN's own gap and band edges above. Any other structure's energy is VASP's, plus the two codes' difference at the nearest of those charges.", "The level (+1/0) is shallow: no deeper state of its electron was found by a search that began in PBEsol, and a hydrogen-like model with a calculated band mass of 0.3 free-electron masses binds it by roughly 0.013 eV.", "At a charge of +1, it has 1 Bi at 2.56 Å, 3 Sr at 2.68 to 2.79 Å and 2 O at 2.94 Å, where O had 1 Bi at 2.05 Å, 3 Sr at 2.40 to 2.58 Å and 2 O at 2.80 Å.", "By these energies the crystal can't form from O₂ at 1000 K and 1 bar (−1.10 eV for O), so the growth that needs the least of that gas is taken, whether or not it is the best.", "At a charge of −1 the extra electrons spread widely from each of the search's usual starting structures that settled in PBEsol, whose conduction band lies too low. So four distorted starting structures were relaxed again at a k-point where that band lies 0.67 eV higher. The lowest structure that kept those electrons localised was relaxed in r²SCAN at the usual k-point, but gave no such state there. A DX centre isn't ruled out.", "The supercell's shape and volume were held, and the strain around this Cl reaches its images, so the formation energies may be too high or too low.", "The remaining notes are on the crystal's structure and ground state.", "At its size, the gap in r²SCAN is typically 20 to 40% too narrow, by our tests, and can be under half the real one."]}, "run_times": {"this_property": ["Our DFT code, r²SCAN single point (22 atoms, 3×3×3 k-mesh): 12 s on 4 vCPUs (AMD EPYC).", "Our DFT code, HSE06 single point with band energies (22 atoms, 48 k-points, bands at 3 k-points): 16 min on 16 vCPUs (AMD EPYC).", "Our DFT code, r²SCAN single point with band energies (22 atoms, 4×4×4 k-mesh, bands at 4 k-points): 23 s on 4 vCPUs (AMD EPYC).", "Our DFT code, r²SCAN DFPT Γ-point phonons, permittivity and Born charges with their ground state (22 atoms, 4×4×4 k-mesh, further k-points of its own for the field's response): 2.1 min on 16 vCPUs (AMD EPYC).", "pydefect, finite-size charge corrections, 13 runs: 2 to 4 s each on 4 vCPUs (AMD EPYC), summing to 41 s.", "Our DFT code, r²SCAN single point, 2 runs (88 atoms, 1 k-point): 72 s (charged cell) and 1.9 min on 4 vCPUs (Intel Xeon).", "Its runs, timed or not, include those on the perfect crystal, and any on an element, but not those behind its hull of competing phases."]}}